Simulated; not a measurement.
{"formula": "La2Rh4Ge3As", "space_group": "P-4m2", "property": "Bader charges", "method": {"name": "r²SCAN, with Bader's analysis of the density", "program": "our DFT code", "known_error": "In our tests on over 100 crystals, our DFT code's and VASP's mean charges of an element differed by 0.01 e in the median, and by about 0.3 e at most, in perchlorates, where our DFT code's match a calculation with all the electrons."}, "notes": ["Sites are numbered by element in the order of the structure's list, and are given only where an element's atoms differ by 0.05 e or more.", "A Bader charge is not an oxidation state: in a salt it's usually smaller, and in an alloy it also counts how the atoms share the space.", "Our own script averages the atoms' charges, and gives any maximum of the density on a bond between two like atoms of a non-metal or metalloid to those atoms.", "Electrons between the atoms, as in an electride, count as an atom's unless the density has a maximum there."], "values": {"mean_charges_e": {"La": 1.61, "Rh": -0.73, "Ge": 0.01, "As": -0.31}, "charges_of_unlike_sites_e": {"Rh1": -0.64, "Rh2": -0.64, "Rh3": -0.82, "Ge1": 0.08, "Ge2": -0.03}, "mean_basin_volumes_Å3": {"La": 20.7, "Rh": 19.5, "Ge": 16.4, "As": 17.4}}, "structure": {"cell": {"a": 4.331, "c": 9.935}, "sites": [["La", "2g", 0, 0.5, 0.2584], ["Rh", "1a", 0, 0, 0], ["Rh", "1b", 0.5, 0.5, 0], ["Rh", "2g", 0, 0.5, 0.6208], ["Ge", "1c", 0.5, 0.5, 0.5], ["Ge", "2g", 0, 0.5, 0.8723], ["As", "1d", 0, 0, 0.5]], "relaxed_in": "r²SCAN", "starting_structure": "a calculated one from the Alexandria database"}, "ground_state": {"method": "r²SCAN", "program": "our DFT code", "energy_above_hull_meV_per_atom": 63, "magnetic_order": "none"}, "run_times": {"this_property": ["Our DFT code, r²SCAN single point with Bader charges (10 atoms, 486 k-points): 41 s on 4 vCPUs (AMD EPYC)."]}}